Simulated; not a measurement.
{"formula": "Sr2Ti6O13", "space_group": "C2/m", "property": "a calculation that gave no result", "of": {"calculation": "a core-hole calculation", "settings": {"element": "O", "functional": "hse06"}}, "method": {"name": "a core-hole calculation in HSE06, for the crystal as relaxed in r²SCAN+U (U = 1.4 eV on Ti)", "program": "dft"}, "notes": ["The remaining notes are on the crystal's structure and ground state.", "r²SCAN+U can choose the wrong magnetic order, or give one to a crystal that really has none.", "A U can give moments to a compound with one d electron that really has none, as it does the metal SrVO₃, and VO₂, whose ions really pair."], "structure": {"cell": {"a": 14.824, "b": 3.894, "c": 9.112, "beta": 98.34}, "sites": [["Sr", "4i", 0.4514, 0, 0.2212], ["Ti", "4i", 0.1209, 0, 0.0982], ["Ti", "4i", 0.1644, 0, 0.4436], ["Ti", "4i", 0.2446, 0, 0.7746], ["O", "2a", 0, 0, 0], ["O", "4i", 0.0648, 0, 0.2995], ["O", "4i", 0.1249, 0, 0.6205], ["O", "4i", 0.1656, 0, 0.9152], ["O", "4i", 0.2362, 0, 0.2493], ["O", "4i", 0.3005, 0, 0.5692], ["O", "4i", 0.376, 0, 0.8863]], "relaxed_in": "r²SCAN+U (U = 1.4 eV on Ti)", "starting_structure": "a measured one from the Crystallography Open Database"}, "ground_state": {"method": "r²SCAN+U", "program": "dft", "energy_above_hull_meV_per_atom": 16, "magnetic_order": "antiferromagnetic"}, "notes_on_the_results": {"notes": ["The DFT code gave no binding energy, since with the hole the supercell's moments or occupations changed by more than it allows for a hole."]}, "run_times": {"this_calculation": ["HSE06 single point (42 atoms, 16 k-points, spin-polarised): 2.6 min on 16 vCPUs (AMD EPYC).", "PBEsol+U DFPT permittivity and Born charges with their ground state (42 atoms, 75 k-points, 144-point k-mesh for the field's response in a reduced basis, spin-polarised): 20 min on 32 vCPUs (Intel Xeon).", "pydefect, image-charge correction: 2 s on 4 vCPUs (AMD EPYC).", "HSE06 ΔSCF core-level binding energy from a ground state and a core-hole run (84 atoms, 8 k-points, spin-polarised): 1.7 h on 32 vCPUs (AMD EPYC).", "HSE06 ΔSCF core-level binding energy from a ground state and a core-hole run, with its final state rejected (84 atoms, 8 k-points, spin-polarised): 1.9 h on 32 vCPUs (AMD EPYC).", "Together these used 129 vCPU-hours."]}}